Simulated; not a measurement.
{"formula": "Sc3NiZn2", "space_group": "P4/mmm", "property": "orbital make-up of the electronic states", "method": {"name": "r²SCAN, with Löwdin's projections of the states", "program": "our DFT code", "known_error": "In our tests on 61 crystals, our DFT code and VASP agreed within 0.05 eV on a centre and 1 point on a share nine times in ten, but another choice of orbitals often changes a share by 10 to 60% of itself, and typically moves a centre by 0.1 eV, or by 0.3 for an early metal's d and 0.7 for a metal's p."}, "notes": ["Our DFT code projects the states on free atoms' orbitals, made orthogonal by Löwdin's method, and our own script averages over energy, so counts and shares are approximate.", "A shell's centre is the mean energy of the middle 80% of its filled states, over all its element's atoms, and its marks are the means around their 10% and 90% points. Its count includes its share of the bonds, so a formally empty shell has one too.", "In our tests against measurement (in arXiv:1505.05245 and arXiv:2007.11150), r²SCAN put the d states of Zn and Cd 1.6 to 3.2 eV too high.", "Energies are from the Fermi level, and states are counted down to −12 eV, or −17 for Sc 3d and Zn 3d. A shell may have gaps between its marks, so its centre is a mean and needn't be a level. Weight in a distant band can pull a mark far out, and the centre too.", "Densities of states are of both spins, and are converged to about 5%, except beside narrow peaks and in dips. Those at the Fermi level are averaged over about 0.1 eV, so beside a steep edge they take in its tail.", "The rest of the states lies in shells that aren't named, such as most elements' outer s, or in no orbital, as between the atoms. Most metals' empty p shells aren't projected on, so their neighbours' counts and shares take in part of that weight.", "The d shell of Sc is wide enough to take in part of the neighbours' states, so its weight in the filled states and at the Fermi level can be too high."], "values": {"filled_shells": {"Sc 3d": {"electrons_per_atom": 2.1, "centre_eV": -1.76, "lower_mark_eV": -4.3, "upper_mark_eV": -0.3}, "Ni 3d": {"electrons_per_atom": 8.9, "centre_eV": -2.09, "lower_mark_eV": -2.7, "upper_mark_eV": -1.2}, "Zn 3d": {"electrons_per_atom": 9.9, "centre_eV": -7.25, "lower_mark_eV": -7.4, "upper_mark_eV": -7.1}}, "states_at_the_fermi_level_per_eV_per_atom": 0.67, "mean_states_per_eV_per_atom_in_ranges_from_the_fermi_level": {"−1.5 to 0 eV": 0.67, "−0.3 to 0 eV": 0.65, "0 to 0.3 eV": 0.73, "0 to 1.5 eV": 0.82}, "shares_at_the_fermi_level_percent": {"Sc 3d": 63, "Ni 3d": 10, "Zn 3d": 1, "the rest": 25}, "states_at_the_fermi_level_per_eV_per_atom_of_its_element": {"Sc 3d": 0.85, "Ni 3d": 0.42, "Zn 3d": 0.018}}, "structure": {"cell": {"a": 3.25, "c": 9.926}, "sites": [["Sc", "1a", 0, 0, 0], ["Sc", "2g", 0, 0, 0.3474], ["Ni", "1d", 0.5, 0.5, 0.5], ["Zn", "2h", 0.5, 0.5, 0.1718]], "relaxed_in": "r²SCAN", "starting_structure": "a calculated one from the Alexandria database"}, "ground_state": {"method": "r²SCAN", "program": "our DFT code", "energy_above_hull_meV_per_atom": 3, "magnetic_order": "none"}, "notes_on_the_results": {"notes": ["Within 1.5 eV of the Fermi level the density of states, per eV and atom and averaged over about 0.1 eV, is highest (1.21) at +0.80 eV. It stays above half of that from +0.53 to +1.08 eV. Within 1.5 eV of the Fermi level it is lowest (0.53) at +0.45 eV."]}, "run_times": {"this_property": ["Our DFT code, r²SCAN single point with density of states (6 atoms, 484 k-points, 2,800-point k-mesh for the density of states): 30 s on 4 vCPUs (AMD EPYC)."]}}